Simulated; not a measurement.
{"formula": "Ca2IrCu3", "space_group": "R-3m", "property": "optical response and colour of a metal", "method": {"name": "r²SCAN", "program": "dft", "known_error": "In our tests on 21 metals, its reflectance near 633 nm missed the measured one by 4 percentage points in the median, but by 19 to 28 in copper, TiN and AuAl₂, and in an earlier test by 38 in VN."}, "notes": ["The spectrum is that of independent particles, without local fields or spin–orbit coupling. The free electrons' damping isn't calculated, but taken as 0.1 eV. The transitions between bands are smeared by 0.1 eV, and their lifetimes, which would smooth peaks and dips, are left out.", "A reflectance is a flat surface's at normal incidence, and the colour is that of its mirror reflection in daylight. They and ε are means over polarisations. The film is free-standing and has that mean ε, and the sunlight is AM1.5G. The sphere is far smaller than the wavelength, and a value for a range is a mean over photon energy.", "r²SCAN puts the filled d bands of Cu too high, so any transitions from them begin too low, in a true metal by some tenths of an eV.", "The lowest plasmon is taken as the first energy at which ε₁ rises through zero with an ε₂ under 2, or under 5 if that zero is sharp. The strongest peak of energy loss can lie far higher."], "values": {"unscreened_plasma_energy_of_free_electrons_eV": 3.81, "least_unscreened_plasma_energy_over_polarisations_eV": 3.65, "polarisation_of_plasmon_and_onset": "along c", "lowest_plasmon_eV": 6.62, "interband_onset_eV": null, "reflectance_percent": {"450 nm": 59, "550 nm": 62, "633 nm": 61, "650 nm": 60}, "permittivity_at_633_nm": {"ε1": -4.1, "ε2": 26}, "interband_ε2": {"0.5 eV": 51, "0.75 eV": 51, "1 eV": 33, "1.25 eV": 24, "1.5 eV": 24, "2 eV": 25, "3 eV": 9.2, "5 eV": 6.5}, "plasmonic_quality_−ε1/ε2_at_633_nm": 0.16, "colour_CIELAB": {"L*": 83, "a*": -1, "b*": 2, "C*": 3}, "sunlight_absorbed_by_an_opaque_piece_percent": 40, "daylight_through_a_10_nm_film_percent": 22, "width_of_hyperbolic_range_eV": 0.0, "absorption_of_a_small_sphere_in_water_um2_per_um3": {"400 to 700 nm": 18, "700 to 1350 nm": 5.5}, "mean_interband_ε2_from_800_to_2500_nm": 36}, "structure": {"cell": {"a": 5.127, "c": 13.243}, "sites": [["Ca", "6c", 0, 0, 0.3734], ["Ir", "3a", 0, 0, 0], ["Cu", "9d", 0.5, 0, 0.5]], "relaxed_in": "r²SCAN", "starting_structure": "a calculated one from the Alexandria database"}, "ground_state": {"method": "r²SCAN", "program": "dft", "energy_above_hull_meV_per_atom": 0, "magnetic_order": "none"}, "notes_on_the_results": {"notes": ["The free electrons' plasma energy is 3.81 eV (3.7 across c and 4.1 along c). The plasmon is given for light polarised along c, where the crystal conducts best. That polarisation's ε₁ first rises through zero at 0.56 eV, but with an ε₂ of 38 that is too damped to count as a plasmon. The lowest zero that is sharp, or has little loss, is the plasmon at 6.62 eV. By axis, the lowest plasmons are: none under 8 eV (a zero at 0.43 eV is too damped) across c and 6.62 eV (a zero at 0.56 eV is too damped) along c.", "Up to 8 eV, the mean ε₂ of the transitions between bands has local peaks of 58 at 0.6 eV and 6.5 at 5.0 eV. For light polarised along c, the ε₂ of the transitions between bands is already over 1 at 0.3 eV, the lowest energy that is looked at, so no onset is given. A clear window, in which it stays under 1 just above the plasmon, is looked for only where the plasmon lies under 5 eV.", "At 633 nm, depending on the polarisation, it reflects 58% across c and 66% along c, a contrast of 9 points by the unrounded values.", "Between 0.5 and 5 eV, a small sphere of it in water absorbs with its most prominent peak at 4.48 eV, where its cross-section for each volume is 87 μm² per μm³ and ε is −2.5 + 3.7i for the polarisation that absorbs most. The sphere's plasmon needs ε₁ near −3.5 and a small ε₂.", "From 6.63 eV to 7.20 eV, ε₁ is negative for one polarisation and positive for another, and that is the widest of several such stretches. But to count as hyperbolic it has to be larger in size than ε₂ in both, and no such range is 0.05 eV wide. Within that stretch it comes nearest at 6.88 eV, where ε is −1.2 + 2.9i across c and 0.62 + 2.9i along c."]}, "run_times": {"this_property": ["r²SCAN single point with independent-particle optics (6 atoms, 9×9×9 k-mesh, 46 empty bands): 30 min on 4 vCPUs (AMD EPYC)."]}}